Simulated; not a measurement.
{"formula": "Sr2Ca2Bi2S", "space_group": "I4/mmm", "property": "effective masses", "method": {"name": "r²SCAN+rVV10 without spin–orbit coupling or phonons, as the bare bands' conductivity masses, averaged over each edge's carriers at 300 K", "program": "The DFT code and BoltzTraP2 26.3.1", "known_error": "Without spin–orbit coupling, masses in compounds of Tl, Pb, Bi, Po or At can be far off, and in our tests on two lead chalcogenides were about four times the measured ones or more."}, "notes": ["A carrier's mass is the harmonic mean over directions.", "The distance to the next band is the least at one k-point, among the states within 0.1 eV of the edge.", "Spin–orbit coupling on its heavy atoms can change the masses markedly.", "Coordinates of k are in the reciprocal axes of the conventional cell.", "The remaining notes are on the crystal's structure and ground state.", "Without spin–orbit coupling, the gap in r²SCAN+rVV10 of a compound of Pb, Bi or Po can be far wider than the real one, as it is in PbTe and Bi₂Te₃.", "With spin–orbit coupling a gap in r²SCAN+rVV10 is usually too narrow, so it needn't be nearer the real one than the gap without."], "caution": "Some of these results are doubtful; see the notes after them.", "structure": {"cell": {"a": 5.201, "c": 17.346}, "sites": [["Sr", "4e", 0, 0, 0.1738], ["Ca", "4c", 0, 0.5, 0], ["Bi", "4e", 0, 0, 0.3684], ["S", "2a", 0, 0, 0]], "relaxed_in": "r²SCAN+rVV10", "starting_structure": "a calculated one from the Alexandria database"}, "values": {"electron_mass_mₑ": 0.29, "electron_masses_by_direction_mₑ": {"in the ab plane": 0.22, "along c": 1.0}, "electron_density_of_states_mass_mₑ": 0.35, "effective_density_of_conduction_states_at_300_K_per_cm3": 5.1e+18, "conduction_bottom_at": "zone-boundary point k = (0, 0, 1)", "distance_to_the_next_conduction_band_eV": 0.21, "hole_mass_mₑ": 0.43, "hole_masses_by_direction_mₑ": {"in the ab plane": 1.2, "along c": 0.19}, "hole_density_of_states_mass_mₑ": 0.75, "effective_density_of_valence_states_at_300_K_per_cm3": 1.6e+19, "valence_top_at": "Γ", "distance_to_the_next_valence_band_eV": 0.08}, "ground_state": {"method": "r²SCAN+rVV10", "program": "dft", "energy_above_hull_meV_per_atom": 0, "magnetic_order": "none"}, "notes_on_the_results": {"notes": ["HSE06 puts the conduction bottom at Γ, so the electrons' masses may differ from these."]}, "run_times": {"this_property": ["r²SCAN+rVV10 single point with band energies, 2 runs (7 atoms, 36 k-points): 10 s (bands at 30 k-points) and 18 s (bands at 66 k-points) on 4 vCPUs (AMD EPYC).", "r²SCAN+rVV10 single point with band energies, 4 runs (7 atoms, 36 k-points): from 8 s (bands at 167 k-points) to 11 s (bands at 320 k-points) on 16 vCPUs (AMD EPYC), summing to 39 s.", "BoltzTraP2, band interpolation and Boltzmann transport (7 atoms, 6 bands, 357 irreducible k-points): 9 s on 4 vCPUs (Intel Xeon).", "Together these used 13 vCPU-minutes."]}}